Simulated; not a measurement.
{"material": "VIr₃ on Si(111)", "family": "metallic compounds on silicon and germanium", "design": {"semiconductor": "Si", "face": "(111)", "contact": "VIr3"}, "name": "VIr₃ on Si(111)", "semiconductor": "Si", "semiconductor_face": "(111)", "contact": "VIr3", "contact_structure": "relaxed from COD 1538096", "contact_space_group": "Pm-3m", "spin": "none, so any magnetic order is left out", "terminating_element": null, "segregated_element": null, "method": "Periodic cells of alternating semiconductor and contact, each with two interfaces and its own orientation of the contact, which takes the strain. The learned potential PET-MAD chose each cell's endings and arrangement. Our DFT code then relaxed all but the semiconductor's middle in r²SCAN (PAW, 480 eV). A barrier joins r²SCAN's Fermi level to the bulk's HSE06 band edges through the electrostatic potential in that middle, with spin–orbit coupling in the valence edge. It and the interface energy are means of the cell's two interfaces. The interface energy is against the bulk semiconductor and the strained contact, whose strain energy is the learned potential's, at the chemical potentials given, which are in the middle of any range that is left free, and against the pure element for any added atoms. That with no reservoir has each cell at the potentials that favour it least, of those that the two crystals allow. A relaxation has settled once its forces are under 0.12 eV/Å and the next step promises under 0.03 eV, or once they are under 0.35 eV/Å and two steps have gained under 0.03 eV.", "check_against_measurements": {"summary": "This method failed its comparison with measurements on such contacts. Against published barriers of 12 compound contacts on Si and Ge, half of them sputtered nitrides and most with one reading, it was 0.30 eV off (root mean square). The difference between two contacts was 0.36 eV off, which is worse than the 0.26 eV of predicting none, and had the right sign in only 7 of 18 pairs that differ by 0.2 eV or more. Three of the nitrides, including the worst miss, had an amorphous layer at the interface, which the calculation lacks, but it fails without them too. SiGe and interface energies are unchecked. So these values are this method's, and aren't known to be a real contact's.", "properties": {}}, "notes": ["every interface is clean and at 0 K; the search lets the outer 3 to 4 Å of each crystal mix, which for a reactive metal can take up most or all of the contact, as that may be only 11 Å thick", "the search is short and can miss the lowest arrangement, and the barriers have no image lowering or band bending", "the k-mesh is shifted to leave out the zone's centre, so states at a band's very edge aren't sampled; a negative barrier means that the Fermi level lies in the band, and its size is rough", "VASP supplied the band edges' small steps from the k-mesh to the true extrema, and the spin–orbit shift"], "caution": "Some of these results are doubtful; see the notes after them.", "electron_barrier_eV": 0.67, "hole_barrier_eV": 0.45, "hse06_band_gap_eV": 1.12, "interface_energy_J_per_m2": -0.82, "interface_energy_with_no_reservoir_J_per_m2": -0.7, "values_are": "means over the cells", "cells_without_a_result": 0, "barrier_standard_error_eV": 0.14, "barrier_standard_error_is": "from the difference between a cell's two interfaces", "chemical_potentials_against_the_elements_eV": {"Si": 0.0, "V": -1.07, "Ir": -0.36}, "cells": [{"contact_face": "(111)", "contact_strains_percent": [-5.5, -5.5], "area_angstrom2": 89.7, "formula": "Ir65Si114V21", "electron_barrier_eV": 0.78, "hole_barrier_eV": 0.34, "interface_energy_J_per_m2": -0.85, "rough_electron_barriers_at_the_semiconductors_upper_and_lower_faces_from_the_field_in_its_middle_eV": [1.03, 0.53], "depth_of_the_deepest_atom_whose_bonding_differs_from_the_bulks_angstrom": 3.9, "k_mesh": [4, 4, 1], "largest_force_eV_per_angstrom": 0.182, "relaxation_settled": true, "thickest_mixed_layer_angstrom": 5.9, "contact_atoms": 86, "contact_atoms_over_3.6_angstrom_from_the_semiconductors": 21, "structure_from_the_learned_potential": {"lattice_angstrom": [[-1.923, 9.993, 0.0], [-7.693, -6.662, 0.0], [-2.483, -3.104, 37.369]], "species": ["V", "Si", "Ir", "Si", "V", "V", "Ir", "Ir", "V", "Ir", "Ir", "Ir", "Ir", "Si", "V", "Si", "Ir", "V", "Si", "Ir", "Ir", "Ir", "Ir", "V", "Ir", "Ir", "Ir", "Si", "Si", "Si", "Si", "Si", "Si", "Si", "Ir", "Ir", "Ir", "Ir", "Si", "Si", "Ir", "Si", "Ir", "Si", "Si", "Si", "Si", "Si", "Si", "Si", "Si", "Si", "Si", "Si", "Si", "Si", "Si", "Si", "Si", "Si", "Si", "Si", "Si", "Si", "Si", "Si", "Si", "Si", "Si", "Si", "Si", "Si", "Si", "Si", "Si", "Si", "Si", "Si", "Si", "Si", "Si", "Si", "Si", "Si", "Si", "Si", "Si", "Si", "Si", "Si", "Si", "Si", "Si", "Si", "Si", "Si", "Si", "Si", "Si", "Si", "Si", "Si", "Si", "Si", "Si", "Si", "Si", "Si", "Si", "Si", "Si", "Si", "Si", "Si", "Si", "Si", "Si", "Si", "Si", "Si", "Si", "Si", "Si", "Si", "Si", "Si", "Si", "Si", "Si", "Si", "Si", "Ir", "Si", "Ir", "Ir", "Ir", "Si", "Si", "Si", "Si", "V", "Ir", "Ir", "Si", "Ir", "V", "Si", "Ir", "Si", "Si", "Ir", "Si", "Ir", "Ir", "Ir", "Ir", "Ir", "Ir", "Ir", "Ir", "Si", "Ir", "Ir", "Ir", "V", "V", "V", "V", "V", "V", "V", "V", "Ir", "Ir", "Ir", "Ir", "Ir", "Ir", "Ir", "Ir", "Ir", "Ir", "Ir", "Ir", "V", "V", "V", "V", "Ir", "Ir", "Ir", "Ir", "Ir", "Ir", "Ir", "Ir", "Ir", "Ir", "Ir", "Ir"], "cartesian_positions_angstrom": [[-7.376, -2.187, -15.48], [-4.478, 2.202, -15.012], [-6.641, 0.229, -15.423], [-5.278, -3.735, -15.313], [-7.939, 2.44, -15.162], [-1.566, 2.606, -14.89], [-2.395, 5.06, -15.525], [-7.156, -5.049, -14.96], [-4.624, 6.68, -14.899], [-2.66, 8.235, -15.106], [-5.838, 4.274, -14.822], [-2.904, 0.253, -14.851], [-4.892, -1.608, -14.568], [-8.702, -0.063, -14.383], [-0.833, 0.141, -13.423], [-3.812, 4.372, -13.581], [-6.114, 2.082, -13.251], [-7.696, 4.118, -12.982], [-4.528, 0.225, -12.95], [-1.328, 4.484, -13.123], [-6.406, -3.29, -12.994], [-2.775, -1.624, -12.934], [-3.088, 2.152, -12.883], [-2.938, 6.523, -12.621], [-8.79, 1.648, -12.683], [-6.835, -0.518, -12.652], [-5.564, 5.811, -12.451], [-0.588, 2.26, -12.162], [-4.728, -2.114, -11.689], [-1.382, -1.186, -11.111], [-7.289, 1.705, -10.852], [-0.973, 5.67, -10.966], [-5.734, -4.408, -10.844], [-4.173, 2.501, -10.789], [-7.224, -6.345, -10.786], [-3.482, 0.16, -10.68], [-6.137, 3.716, -10.672], [-2.023, 3.532, -10.605], [-4.152, 5.216, -10.564], [-5.796, -0.08, -10.409], [-6.668, -2.258, -10.302], [-1.516, 1.314, -9.978], [-1.664, 7.592, -9.81], [-3.904, 6.559, -8.467], [-7.554, -0.175, -8.542], [-7.633, -6.589, -8.344], [-5.851, 3.356, -8.328], [-3.814, -0.006, -8.31], [-5.833, -3.253, -8.26], [-2.001, 3.402, -8.254], [-3.833, -2.231, -7.514], [-7.761, -2.241, -7.424], [-5.777, 1.108, -7.5], [-2.099, 7.847, -7.489], [-7.693, 4.501, -7.446], [-3.925, 4.426, -7.413], [-1.954, 1.14, -7.442], [-7.693, -2.221, -5.104], [-1.923, 7.773, -5.104], [-5.77, 1.11, -5.104], [-7.693, 4.442, -5.104], [-1.923, 1.11, -5.104], [-3.846, 4.442, -5.104], [-3.846, -2.221, -5.104], [-5.77, -1.11, -4.318], [-7.693, 2.221, -4.318], [-3.846, 2.221, -4.318], [-5.77, 5.552, -4.318], [-7.693, -4.442, -4.318], [-1.923, 5.552, -4.318], [-1.923, -1.11, -4.318], [-5.77, -1.11, -1.963], [-7.693, 2.221, -1.963], [-3.846, 2.221, -1.963], [-5.77, 5.552, -1.963], [-7.693, -4.442, -1.963], [-1.923, 5.552, -1.963], [-1.923, -1.11, -1.963], [-3.846, 0.0, -1.178], [-5.77, 3.331, -1.178], [-1.923, 3.331, -1.178], [-3.846, 6.662, -1.178], [-5.77, -3.331, -1.178], [-7.693, 0.0, -1.178], [-1.923, 9.993, -1.178], [-3.846, 0.0, 1.178], [-5.77, 3.331, 1.178], [-1.923, 3.331, 1.178], [-3.846, 6.662, 1.178], [-5.77, -3.331, 1.178], [-7.693, 0.0, 1.178], [-1.923, 9.993, 1.178], [-1.923, 1.11, 1.963], [-3.846, 4.442, 1.963], [-7.693, -2.221, 1.963], [-1.923, 7.773, 1.963], [-3.846, -2.221, 1.963], [-5.77, 1.11, 1.963], [-7.693, 4.442, 1.963], [-1.923, 1.11, 4.318], [-3.846, 4.442, 4.318], [-7.693, -2.221, 4.318], [-1.923, 7.773, 4.318], [-3.846, -2.221, 4.318], [-5.77, 1.11, 4.318], [-7.693, 4.442, 4.318], [-7.693, -4.442, 5.104], [-1.923, 5.552, 5.104], [-5.77, -1.11, 5.104], [-7.693, 2.221, 5.104], [-1.923, -1.11, 5.104], [-3.846, 2.221, 5.104], [-5.77, 5.552, 5.104], [-1.916, 5.507, 7.406], [-5.687, -1.059, 7.44], [-7.695, 2.279, 7.455], [-1.968, -1.167, 7.446], [-3.891, 2.251, 7.499], [-7.723, -4.463, 7.503], [-5.788, 5.624, 7.538], [-7.671, 0.008, 8.028], [-1.996, 9.916, 8.236], [-5.808, 3.417, 8.346], [-1.941, 3.319, 8.299], [-3.764, 0.043, 8.415], [-5.875, -3.22, 8.364], [-3.726, 6.627, 8.414], [-8.079, -0.552, 10.234], [-4.362, -2.151, 10.396], [-2.297, 9.114, 10.459], [-1.361, 3.448, 10.623], [-6.113, 3.624, 10.692], [-5.012, 5.756, 10.688], [-3.361, -0.017, 10.782], [-6.709, -2.598, 10.687], [-2.719, 6.621, 10.772], [-7.335, 1.604, 10.923], [-4.49, 2.025, 11.066], [-5.85, -4.71, 11.418], [-2.247, -1.677, 11.952], [-6.775, -0.391, 12.445], [-8.518, 3.257, 12.176], [-2.602, 2.342, 12.462], [-2.465, 4.74, 12.547], [-4.72, -1.736, 12.768], [-4.838, 3.796, 13.144], [-2.043, 7.145, 12.929], [-6.321, 1.899, 13.095], [-1.163, 0.489, 12.648], [-4.26, 0.592, 13.23], [-4.387, 6.245, 13.03], [-6.853, -2.862, 12.963], [-5.327, -4.455, 13.873], [-3.479, 8.637, 14.33], [-8.367, -1.212, 14.048], [-4.613, 2.104, 15.178], [-3.954, -0.628, 15.347], [-2.659, 3.8, 14.908], [-7.397, -6.083, 14.651], [-7.882, -3.637, 14.846], [-3.745, -2.869, 14.845], [-8.544, 1.437, 14.625], [-6.445, 0.156, 15.33], [-4.995, 4.971, 15.366], [-6.999, 3.378, 15.363], [-2.142, 1.217, 15.177], [-6.131, -2.278, 15.754], [-2.571, 6.332, 15.472], [-4.994, 0.775, 17.328], [-1.03, 4.255, 16.991], [-6.159, 5.773, 17.72], [-2.145, 9.135, 16.671], [-5.52, 3.393, 17.419], [-1.802, 6.979, 17.852], [-4.597, -1.631, 17.856], [-0.561, 1.605, 17.066], [-7.469, 1.662, 17.19], [-3.388, 4.971, 17.443], [-6.557, -3.372, 18.043], [-2.526, -0.087, 17.559], [-8.028, 4.024, 18.062], [-4.268, 7.447, 16.86], [-7.074, -0.8, 17.851], [-3.033, 2.452, 17.294], [-2.814, -1.359, 19.754], [-6.753, -4.684, 20.49], [-3.686, 3.688, 20.306], [-7.753, 0.33, 20.029], [-3.335, 1.229, 19.717], [-7.179, -2.112, 20.345], [-4.316, 6.16, 19.52], [-8.116, 2.743, 20.324], [-5.17, -0.505, 20.462], [-1.236, 2.827, 19.365], [-6.115, 4.346, 19.916], [-2.452, 7.733, 20.391], [-5.876, 1.77, 19.43], [-1.913, 5.26, 19.793], [-4.781, -3.096, 19.998], [-0.806, 0.248, 19.531]]}, "structure_relaxed_in_r2scan": {"lattice_angstrom": [[-1.923, 9.993, 0.0], [-7.693, -6.662, 0.0], [-2.564, -3.268, 37.4]], "species": ["V", "Si", "Ir", "Si", "V", "V", "Ir", "Ir", "V", "Ir", "Ir", "Ir", "Ir", "Si", "V", "Si", "Ir", "V", "Si", "Ir", "Ir", "Ir", "Ir", "V", "Ir", "Ir", "Ir", "Si", "Si", "Si", "Si", "Si", "Si", "Si", "Ir", "Ir", "Ir", "Ir", "Si", "Si", "Ir", "Si", "Ir", "Si", "Si", "Si", "Si", "Si", "Si", "Si", "Si", "Si", "Si", "Si", "Si", "Si", "Si", "Si", "Si", "Si", "Si", "Si", "Si", "Si", "Si", "Si", "Si", "Si", "Si", "Si", "Si", "Si", "Si", "Si", "Si", "Si", "Si", "Si", "Si", "Si", "Si", "Si", "Si", "Si", "Si", "Si", "Si", "Si", "Si", "Si", "Si", "Si", "Si", "Si", "Si", "Si", "Si", "Si", "Si", "Si", "Si", "Si", "Si", "Si", "Si", "Si", "Si", "Si", "Si", "Si", "Si", "Si", "Si", "Si", "Si", "Si", "Si", "Si", "Si", "Si", "Si", "Si", "Si", "Si", "Si", "Si", "Si", "Si", "Si", "Si", "Si", "Ir", "Si", "Ir", "Ir", "Ir", "Si", "Si", "Si", "Si", "V", "Ir", "Ir", "Si", "Ir", "V", "Si", "Ir", "Si", "Si", "Ir", "Si", "Ir", "Ir", "Ir", "Ir", "Ir", "Ir", "Ir", "Ir", "Si", "Ir", "Ir", "Ir", "V", "V", "V", "V", "V", "V", "V", "V", "Ir", "Ir", "Ir", "Ir", "Ir", "Ir", "Ir", "Ir", "Ir", "Ir", "Ir", "Ir", "V", "V", "V", "V", "Ir", "Ir", "Ir", "Ir", "Ir", "Ir", "Ir", "Ir", "Ir", "Ir", "Ir", "Ir"], "cartesian_positions_angstrom": [[-7.363, -2.177, -15.472], [-4.488, 2.3, -15.018], [-6.576, 0.239, -15.451], [-5.34, -3.63, -15.576], [-7.984, 2.478, -15.163], [-1.562, 2.466, -14.934], [-2.368, 5.092, -15.519], [-7.064, -5.037, -14.775], [-4.736, 6.728, -14.917], [-2.68, 8.186, -15.101], [-5.881, 4.369, -14.819], [-2.87, 0.172, -14.858], [-4.879, -1.654, -14.521], [-8.637, -0.051, -14.421], [-0.78, 0.091, -13.475], [-3.83, 4.36, -13.65], [-6.148, 2.101, -13.295], [-7.613, 4.139, -12.872], [-4.562, 0.218, -12.981], [-1.248, 4.357, -13.21], [-6.302, -3.286, -12.882], [-2.712, -1.585, -12.933], [-3.13, 2.14, -12.942], [-2.949, 6.429, -12.892], [-8.767, 1.562, -12.641], [-6.86, -0.556, -12.758], [-5.54, 5.852, -12.356], [-0.546, 2.245, -12.196], [-4.602, -2.098, -11.545], [-1.351, -1.18, -11.101], [-7.306, 1.778, -10.771], [-1.074, 5.724, -11.039], [-5.709, -4.376, -10.726], [-4.14, 2.5, -10.815], [-7.208, -6.318, -10.812], [-3.51, 0.143, -10.702], [-6.079, 3.744, -10.662], [-2.014, 3.541, -10.66], [-4.062, 5.207, -10.586], [-5.858, -0.019, -10.544], [-6.682, -2.196, -10.352], [-1.534, 1.307, -10.012], [-1.684, 7.608, -9.702], [-3.891, 6.54, -8.518], [-7.492, -0.255, -8.613], [-7.622, -6.55, -8.351], [-5.848, 3.357, -8.316], [-3.801, -0.002, -8.308], [-5.84, -3.223, -8.27], [-1.991, 3.396, -8.28], [-3.818, -2.236, -7.534], [-7.769, -2.248, -7.4], [-5.776, 1.088, -7.509], [-2.155, 7.926, -7.454], [-7.686, 4.526, -7.44], [-3.906, 4.424, -7.416], [-1.957, 1.141, -7.441], [-7.693, -2.221, -5.104], [-1.923, 7.773, -5.104], [-5.77, 1.11, -5.104], [-7.693, 4.442, -5.104], [-1.923, 1.11, -5.104], [-3.846, 4.442, -5.104], [-3.846, -2.221, -5.104], [-5.77, -1.11, -4.318], [-7.693, 2.221, -4.318], [-3.846, 2.221, -4.318], [-5.77, 5.552, -4.318], [-7.693, -4.442, -4.318], [-1.923, 5.552, -4.318], [-1.923, -1.11, -4.318], [-5.77, -1.11, -1.963], [-7.693, 2.221, -1.963], [-3.846, 2.221, -1.963], [-5.77, 5.552, -1.963], [-7.693, -4.442, -1.963], [-1.923, 5.552, -1.963], [-1.923, -1.11, -1.963], [-3.846, 0.0, -1.178], [-5.77, 3.331, -1.178], [-1.923, 3.331, -1.178], [-3.846, 6.662, -1.178], [-5.77, -3.331, -1.178], [-7.693, 0.0, -1.178], [-1.923, 9.993, -1.178], [-3.846, 0.0, 1.178], [-5.77, 3.331, 1.178], [-1.923, 3.331, 1.178], [-3.846, 6.662, 1.178], [-5.77, -3.331, 1.178], [-7.693, 0.0, 1.178], [-1.923, 9.993, 1.178], [-1.923, 1.11, 1.963], [-3.846, 4.442, 1.963], [-7.693, -2.221, 1.963], [-1.923, 7.773, 1.963], [-3.846, -2.221, 1.963], [-5.77, 1.11, 1.963], [-7.693, 4.442, 1.963], [-1.923, 1.11, 4.318], [-3.846, 4.442, 4.318], [-7.693, -2.221, 4.318], [-1.923, 7.773, 4.318], [-3.846, -2.221, 4.318], [-5.77, 1.11, 4.318], [-7.693, 4.442, 4.318], [-7.693, -4.442, 5.104], [-1.923, 5.552, 5.104], [-5.77, -1.11, 5.104], [-7.693, 2.221, 5.104], [-1.923, -1.11, 5.104], [-3.846, 2.221, 5.104], [-5.77, 5.552, 5.104], [-1.897, 5.509, 7.419], [-5.652, -1.075, 7.431], [-7.682, 2.26, 7.456], [-1.959, -1.157, 7.453], [-3.869, 2.23, 7.485], [-7.704, -4.463, 7.497], [-5.777, 5.632, 7.517], [-7.62, -0.004, 8.038], [-1.975, 9.917, 8.233], [-5.766, 3.417, 8.276], [-1.929, 3.311, 8.291], [-3.755, 0.047, 8.422], [-5.862, -3.231, 8.346], [-3.713, 6.633, 8.384], [-8.045, -0.549, 10.256], [-4.374, -2.047, 10.33], [-2.204, 9.074, 10.443], [-1.31, 3.419, 10.594], [-6.109, 3.709, 10.581], [-5.013, 5.874, 10.531], [-3.387, 0.07, 10.815], [-6.667, -2.594, 10.7], [-2.69, 6.659, 10.782], [-7.172, 1.615, 10.93], [-4.524, 2.11, 11.111], [-5.818, -4.695, 11.431], [-2.257, -1.673, 11.901], [-6.774, -0.403, 12.459], [-8.445, 3.241, 12.148], [-2.513, 2.329, 12.496], [-2.448, 4.737, 12.483], [-4.729, -1.724, 12.753], [-4.844, 3.786, 13.241], [-2.029, 7.15, 12.943], [-6.316, 1.856, 13.195], [-1.108, 0.44, 12.617], [-4.228, 0.614, 13.254], [-4.406, 6.181, 12.943], [-6.892, -2.858, 12.945], [-5.397, -4.482, 13.872], [-3.524, 8.578, 14.273], [-8.436, -1.251, 14.081], [-4.712, 2.001, 15.284], [-4.004, -0.682, 15.367], [-2.806, 3.76, 14.832], [-7.426, -6.16, 14.667], [-8.097, -3.76, 14.64], [-3.807, -2.888, 14.771], [-8.577, 1.38, 14.716], [-6.509, 0.084, 15.453], [-5.035, 5.022, 15.409], [-7.023, 3.322, 15.368], [-2.239, 1.196, 15.162], [-6.254, -2.379, 15.732], [-2.598, 6.272, 15.54], [-5.03, 0.753, 17.414], [-1.008, 4.337, 16.828], [-6.152, 5.777, 17.805], [-2.181, 9.132, 16.716], [-5.579, 3.39, 17.419], [-1.837, 6.92, 17.944], [-4.612, -1.63, 17.866], [-0.578, 1.635, 16.979], [-7.533, 1.622, 17.265], [-3.442, 4.958, 17.498], [-6.574, -3.362, 17.983], [-2.559, -0.062, 17.526], [-8.086, 4.034, 18.032], [-4.302, 7.476, 16.809], [-7.064, -0.802, 18.01], [-3.04, 2.467, 17.255], [-2.852, -1.379, 19.696], [-6.796, -4.694, 20.519], [-3.79, 3.604, 20.324], [-7.767, 0.294, 20.066], [-3.3, 1.235, 19.699], [-7.203, -2.147, 20.413], [-4.363, 6.13, 19.608], [-8.148, 2.645, 20.226], [-5.145, -0.495, 20.392], [-1.193, 2.842, 19.326], [-6.204, 4.36, 19.889], [-2.539, 7.707, 20.448], [-5.855, 1.81, 19.484], [-1.995, 5.209, 19.908], [-4.848, -3.078, 19.993], [-0.821, 0.236, 19.458]]}}, {"contact_face": "(111)", "contact_strains_percent": [-5.5, -5.5], "area_angstrom2": 89.7, "formula": "Ir68Si113V21", "electron_barrier_eV": 0.55, "hole_barrier_eV": 0.57, "interface_energy_J_per_m2": -0.78, "rough_electron_barriers_at_the_semiconductors_upper_and_lower_faces_from_the_field_in_its_middle_eV": [0.65, 0.45], "depth_of_the_deepest_atom_whose_bonding_differs_from_the_bulks_angstrom": 4.0, "k_mesh": [4, 4, 1], "largest_force_eV_per_angstrom": 0.114, "relaxation_settled": true, "thickest_mixed_layer_angstrom": 5.1, "contact_atoms": 89, "contact_atoms_over_3.6_angstrom_from_the_semiconductors": 34, "structure_from_the_learned_potential": {"lattice_angstrom": [[-1.923, 9.993, 0.0], [-7.693, -6.662, 0.0], [-0.143, -3.753, 37.735]], "species": ["V", "V", "V", "V", "Ir", "Ir", "Ir", "Ir", "Ir", "Ir", "Ir", "Ir", "Ir", "Si", "Si", "Si", "V", "Si", "Si", "Si", "Ir", "Ir", "Si", "Ir", "Ir", "Ir", "Ir", "Si", "Si", "Ir", "Si", "Si", "Si", "Si", "Si", "Ir", "Ir", "Ir", "Ir", "Si", "Si", "Si", "Si", "Si", "Si", "Si", "Si", "Si", "Si", "Si", "Si", "Si", "Si", "Si", "Si", "Si", "Si", "Si", "Si", "Si", "Si", "Si", "Si", "Si", "Si", "Si", "Si", "Si", "Si", "Si", "Si", "Si", "Si", "Si", "Si", "Si", "Si", "Si", "Si", "Si", "Si", "Si", "Si", "Si", "Si", "Si", "Si", "Si", "Si", "Si", "Si", "Si", "Si", "Si", "Si", "Si", "Si", "Si", "Si", "Si", "Si", "Si", "Si", "Si", "Si", "Si", "Si", "Si", "Si", "Si", "Si", "Si", "Si", "Si", "Si", "Si", "Si", "Si", "Si", "Si", "Si", "Si", "Si", "Ir", "Si", "Si", "Si", "Si", "Ir", "Ir", "Ir", "Ir", "Si", "Ir", "Si", "Ir", "Si", "Si", "Si", "Si", "Ir", "Si", "Si", "Ir", "Ir", "Ir", "Ir", "V", "Si", "Ir", "V", "Ir", "V", "Si", "V", "Ir", "Ir", "Si", "Ir", "Ir", "V", "Ir", "Ir", "Ir", "V", "Ir", "Ir", "Ir", "V", "V", "V", "V", "V", "V", "Ir", "Ir", "Ir", "Ir", "Ir", "Ir", "Ir", "Ir", "Ir", "Ir", "Ir", "Ir", "V", "V", "V", "V", "Ir", "Ir", "Ir", "Ir", "Ir", "Ir", "Ir", "Ir", "Ir", "Ir", "Ir", "Ir"], "cartesian_positions_angstrom": [[-8.519, 3.282, -14.917], [-3.476, 1.217, -14.66], [-4.405, 6.878, -14.589], [-0.921, 4.622, -15.022], [-6.761, -0.432, -14.605], [-3.584, 4.138, -14.936], [-4.06, -1.164, -14.717], [-6.033, -2.95, -14.554], [-5.769, 2.296, -14.436], [-0.311, 1.895, -14.273], [-6.244, 4.908, -14.314], [-1.519, 7.493, -14.304], [-1.49, -0.548, -14.248], [-2.591, 5.693, -13.403], [-7.466, 1.712, -12.904], [-6.183, -5.31, -12.786], [-4.477, -3.188, -12.645], [-7.369, -2.994, -12.637], [-4.261, 2.52, -12.579], [-1.808, 1.125, -12.588], [-2.03, 3.503, -12.584], [-5.363, 0.337, -12.47], [-2.448, 8.547, -12.165], [-3.023, -1.256, -12.184], [-8.131, -0.676, -12.143], [-4.423, 4.928, -12.1], [-8.304, 3.034, -11.024], [-6.123, -1.448, -11.014], [-4.244, 6.934, -10.874], [-6.17, -3.86, -10.755], [-6.34, 4.529, -10.772], [-2.339, 5.004, -10.725], [-0.915, 2.559, -10.512], [-7.267, 0.864, -10.452], [-3.846, 0.442, -10.511], [-5.488, 2.365, -10.528], [-1.404, 0.267, -10.455], [-2.017, 7.241, -10.013], [-4.222, -1.968, -9.735], [-9.477, 3.379, -8.488], [-1.86, 3.419, -8.374], [-5.832, -3.354, -8.379], [-3.794, 6.722, -8.308], [-5.676, 3.312, -8.321], [-7.688, 0.026, -8.2], [-5.78, 1.158, -7.409], [-3.866, -0.004, -8.129], [-1.849, 1.132, -7.573], [-1.885, 7.906, -7.471], [-3.808, 4.482, -7.508], [-7.602, 4.454, -7.486], [-7.669, -2.204, -7.454], [-3.778, -2.237, -7.4], [-7.693, -2.221, -5.104], [-1.923, 7.773, -5.104], [-5.77, 1.11, -5.104], [-7.693, 4.442, -5.104], [-1.923, 1.11, -5.104], [-3.846, 4.442, -5.104], [-3.846, -2.221, -5.104], [-5.77, -1.11, -4.318], [-7.693, 2.221, -4.318], [-3.846, 2.221, -4.318], [-5.77, 5.552, -4.318], [-7.693, -4.442, -4.318], [-1.923, 5.552, -4.318], [-1.923, -1.11, -4.318], [-5.77, -1.11, -1.963], [-7.693, 2.221, -1.963], [-3.846, 2.221, -1.963], [-5.77, 5.552, -1.963], [-7.693, -4.442, -1.963], [-1.923, 5.552, -1.963], [-1.923, -1.11, -1.963], [-3.846, 0.0, -1.178], [-5.77, 3.331, -1.178], [-1.923, 3.331, -1.178], [-3.846, 6.662, -1.178], [-5.77, -3.331, -1.178], [-7.693, 0.0, -1.178], [-1.923, 9.993, -1.178], [-3.846, 0.0, 1.178], [-5.77, 3.331, 1.178], [-1.923, 3.331, 1.178], [-3.846, 6.662, 1.178], [-5.77, -3.331, 1.178], [-7.693, 0.0, 1.178], [-1.923, 9.993, 1.178], [-1.923, 1.11, 1.963], [-3.846, 4.442, 1.963], [-7.693, -2.221, 1.963], [-1.923, 7.773, 1.963], [-3.846, -2.221, 1.963], [-5.77, 1.11, 1.963], [-7.693, 4.442, 1.963], [-1.923, 1.11, 4.318], [-3.846, 4.442, 4.318], [-7.693, -2.221, 4.318], [-1.923, 7.773, 4.318], [-3.846, -2.221, 4.318], [-5.77, 1.11, 4.318], [-7.693, 4.442, 4.318], [-7.693, -4.442, 5.104], [-1.923, 5.552, 5.104], [-5.77, -1.11, 5.104], [-7.693, 2.221, 5.104], [-1.923, -1.11, 5.104], [-3.846, 2.221, 5.104], [-5.77, 5.552, 5.104], [-5.727, 5.42, 7.41], [-7.737, 2.264, 7.41], [-7.699, -4.518, 7.44], [-1.913, 5.528, 7.463], [-3.815, 2.176, 7.482], [-5.688, -1.084, 7.484], [-1.914, -1.079, 7.535], [-7.657, 0.048, 8.143], [-5.791, 3.208, 8.357], [-3.866, 6.647, 8.252], [-1.894, 3.33, 8.322], [-5.79, -3.346, 8.274], [-9.6, 3.32, 8.423], [-3.797, -0.004, 8.51], [-5.724, 5.693, 9.833], [-7.241, -2.767, 10.095], [-7.335, 0.753, 10.357], [-3.907, 2.333, 10.385], [-3.338, 5.633, 10.454], [-6.176, 2.877, 10.696], [-1.967, 3.651, 10.677], [-7.61, -6.369, 10.797], [-3.554, 0.037, 10.93], [-7.653, 4.971, 10.908], [-1.957, 7.547, 11.248], [-4.164, -2.412, 11.222], [-6.203, -1.172, 11.525], [-8.523, -1.159, 11.669], [-1.754, 1.404, 11.818], [-5.351, 1.013, 12.161], [-2.073, -1.476, 12.023], [-7.233, -3.832, 12.178], [-5.273, 4.902, 12.287], [-8.252, 2.55, 12.421], [-2.958, 5.403, 12.84], [-6.154, 2.904, 13.47], [-3.383, -2.954, 13.602], [-0.249, 0.685, 13.65], [-2.264, 3.02, 13.79], [-5.681, -2.219, 13.677], [-6.577, -0.018, 14.057], [-2.372, 7.752, 13.778], [-4.035, 1.346, 14.321], [-7.32, 5.106, 13.894], [-8.593, -1.324, 14.19], [-2.466, -0.505, 14.269], [-7.492, -3.427, 14.852], [-4.441, 4.899, 15.052], [-8.005, 2.412, 14.898], [-1.748, 1.614, 15.98], [-4.478, -1.077, 15.687], [-3.716, 6.9, 16.222], [-8.674, 0.355, 15.872], [-6.479, 3.638, 16.145], [-2.508, 9.232, 15.841], [-6.918, -1.534, 16.428], [-4.79, -3.683, 15.996], [-5.972, 1.02, 16.324], [-2.009, 4.388, 16.1], [-3.967, 2.812, 16.302], [-6.756, -5.328, 16.295], [-5.488, 5.163, 17.96], [-1.743, 8.328, 18.099], [-4.774, 0.053, 18.158], [-0.818, 3.323, 17.985], [-3.719, 6.907, 18.756], [-7.669, 3.349, 18.791], [-2.822, 1.751, 18.537], [-6.64, -1.689, 18.944], [-2.466, -0.71, 17.558], [-6.121, -4.142, 18.429], [-3.268, 4.244, 18.851], [-7.136, 0.855, 18.821], [-4.243, -2.351, 18.224], [-0.461, 0.715, 18.223], [-5.284, 2.644, 18.313], [-1.308, 5.812, 18.203], [-7.214, 2.115, 21.106], [-3.414, 5.43, 21.104], [-6.374, -2.908, 21.177], [-2.461, 0.099, 20.248], [-5.24, 3.752, 20.804], [-9.275, 0.475, 20.461], [-4.503, -1.319, 20.832], [-8.152, -4.519, 20.345], [-5.776, 6.243, 20.38], [-9.672, 2.955, 20.835], [-4.897, 1.2, 20.467], [-8.818, -2.102, 20.689], [-7.714, 4.666, 20.983], [-3.948, 7.941, 21.311], [-6.892, -0.328, 21.168], [-2.841, 2.559, 21.247]]}, "structure_relaxed_in_r2scan": {"lattice_angstrom": [[-1.923, 9.993, 0.0], [-7.693, -6.662, 0.0], [-0.158, -3.722, 37.694]], "species": ["V", "V", "V", "V", "Ir", "Ir", "Ir", "Ir", "Ir", "Ir", "Ir", "Ir", "Ir", "Si", "Si", "Si", "V", "Si", "Si", "Si", "Ir", "Ir", "Si", "Ir", "Ir", "Ir", "Ir", "Si", "Si", "Ir", "Si", "Si", "Si", "Si", "Si", "Ir", "Ir", "Ir", "Ir", "Si", "Si", "Si", "Si", "Si", "Si", "Si", "Si", "Si", "Si", "Si", "Si", "Si", "Si", "Si", "Si", "Si", "Si", "Si", "Si", "Si", "Si", "Si", "Si", "Si", "Si", "Si", "Si", "Si", "Si", "Si", "Si", "Si", "Si", "Si", "Si", "Si", "Si", "Si", "Si", "Si", "Si", "Si", "Si", "Si", "Si", "Si", "Si", "Si", "Si", "Si", "Si", "Si", "Si", "Si", "Si", "Si", "Si", "Si", "Si", "Si", "Si", "Si", "Si", "Si", "Si", "Si", "Si", "Si", "Si", "Si", "Si", "Si", "Si", "Si", "Si", "Si", "Si", "Si", "Si", "Si", "Si", "Si", "Si", "Ir", "Si", "Si", "Si", "Si", "Ir", "Ir", "Ir", "Ir", "Si", "Ir", "Si", "Ir", "Si", "Si", "Si", "Si", "Ir", "Si", "Si", "Ir", "Ir", "Ir", "Ir", "V", "Si", "Ir", "V", "Ir", "V", "Si", "V", "Ir", "Ir", "Si", "Ir", "Ir", "V", "Ir", "Ir", "Ir", "V", "Ir", "Ir", "Ir", "V", "V", "V", "V", "V", "V", "Ir", "Ir", "Ir", "Ir", "Ir", "Ir", "Ir", "Ir", "Ir", "Ir", "Ir", "Ir", "V", "V", "V", "V", "Ir", "Ir", "Ir", "Ir", "Ir", "Ir", "Ir", "Ir", "Ir", "Ir", "Ir", "Ir"], "cartesian_positions_angstrom": [[-8.528, 3.223, -14.854], [-3.478, 1.273, -14.485], [-4.377, 6.873, -14.657], [-0.913, 4.585, -14.998], [-6.795, -0.454, -14.551], [-3.4, 4.084, -15.11], [-4.067, -1.176, -14.743], [-5.948, -2.994, -14.491], [-5.795, 2.242, -14.438], [-0.326, 1.885, -14.247], [-6.162, 4.867, -14.319], [-1.599, 7.458, -14.325], [-1.555, -0.547, -14.21], [-2.64, 5.638, -13.398], [-7.535, 1.652, -12.938], [-6.138, -5.258, -12.828], [-4.386, -3.213, -12.538], [-7.406, -2.963, -12.677], [-4.439, 2.636, -12.52], [-1.726, 1.076, -12.506], [-2.126, 3.426, -12.641], [-5.424, 0.397, -12.41], [-2.504, 8.55, -12.14], [-3.058, -1.2, -12.049], [-8.189, -0.699, -12.067], [-4.435, 4.983, -11.987], [-8.36, 3.046, -11.002], [-6.152, -1.428, -10.938], [-4.217, 6.997, -10.771], [-6.226, -3.828, -10.767], [-6.418, 4.538, -10.772], [-2.364, 4.981, -10.701], [-0.971, 2.652, -10.529], [-7.257, 0.905, -10.46], [-3.882, 0.508, -10.458], [-5.505, 2.398, -10.422], [-1.435, 0.4, -10.303], [-1.965, 7.229, -9.955], [-4.247, -1.974, -9.637], [-9.326, 3.398, -8.584], [-1.896, 3.524, -8.388], [-5.864, -3.317, -8.4], [-3.805, 6.794, -8.301], [-5.675, 3.385, -8.248], [-7.656, 0.026, -8.248], [-5.829, 1.222, -7.389], [-3.898, 0.097, -8.084], [-1.863, 1.205, -7.662], [-1.851, 7.998, -7.494], [-3.818, 4.562, -7.48], [-7.589, 4.545, -7.456], [-7.676, -2.172, -7.454], [-3.681, -2.07, -7.355], [-7.693, -2.221, -5.104], [-1.923, 7.773, -5.104], [-5.77, 1.11, -5.104], [-7.693, 4.442, -5.104], [-1.923, 1.11, -5.104], [-3.846, 4.442, -5.104], [-3.846, -2.221, -5.104], [-5.77, -1.11, -4.318], [-7.693, 2.221, -4.318], [-3.846, 2.221, -4.318], [-5.77, 5.552, -4.318], [-7.693, -4.442, -4.318], [-1.923, 5.552, -4.318], [-1.923, -1.11, -4.318], [-5.77, -1.11, -1.963], [-7.693, 2.221, -1.963], [-3.846, 2.221, -1.963], [-5.77, 5.552, -1.963], [-7.693, -4.442, -1.963], [-1.923, 5.552, -1.963], [-1.923, -1.11, -1.963], [-3.846, 0.0, -1.178], [-5.77, 3.331, -1.178], [-1.923, 3.331, -1.178], [-3.846, 6.662, -1.178], [-5.77, -3.331, -1.178], [-7.693, 0.0, -1.178], [-1.923, 9.993, -1.178], [-3.846, 0.0, 1.178], [-5.77, 3.331, 1.178], [-1.923, 3.331, 1.178], [-3.846, 6.662, 1.178], [-5.77, -3.331, 1.178], [-7.693, 0.0, 1.178], [-1.923, 9.993, 1.178], [-1.923, 1.11, 1.963], [-3.846, 4.442, 1.963], [-7.693, -2.221, 1.963], [-1.923, 7.773, 1.963], [-3.846, -2.221, 1.963], [-5.77, 1.11, 1.963], [-7.693, 4.442, 1.963], [-1.923, 1.11, 4.318], [-3.846, 4.442, 4.318], [-7.693, -2.221, 4.318], [-1.923, 7.773, 4.318], [-3.846, -2.221, 4.318], [-5.77, 1.11, 4.318], [-7.693, 4.442, 4.318], [-7.693, -4.442, 5.104], [-1.923, 5.552, 5.104], [-5.77, -1.11, 5.104], [-7.693, 2.221, 5.104], [-1.923, -1.11, 5.104], [-3.846, 2.221, 5.104], [-5.77, 5.552, 5.104], [-5.641, 5.366, 7.393], [-7.73, 2.266, 7.414], [-7.68, -4.507, 7.442], [-1.891, 5.508, 7.464], [-3.793, 2.186, 7.47], [-5.675, -1.102, 7.483], [-1.904, -1.087, 7.524], [-7.638, 0.048, 8.145], [-5.784, 3.168, 8.37], [-3.824, 6.644, 8.253], [-1.872, 3.321, 8.343], [-5.801, -3.343, 8.335], [-9.602, 3.326, 8.412], [-3.779, 0.003, 8.458], [-5.764, 5.669, 9.755], [-7.238, -2.722, 10.132], [-7.313, 0.739, 10.383], [-3.869, 2.349, 10.425], [-3.347, 5.607, 10.456], [-6.13, 2.911, 10.728], [-1.924, 3.668, 10.727], [-7.679, -6.356, 10.776], [-3.538, 0.038, 10.88], [-7.69, 4.95, 10.894], [-1.948, 7.486, 11.201], [-4.17, -2.428, 11.143], [-6.128, -1.158, 11.545], [-8.471, -1.114, 11.808], [-1.766, 1.43, 11.839], [-5.315, 1.038, 12.176], [-2.067, -1.526, 11.85], [-7.201, -3.788, 12.209], [-5.34, 4.897, 12.295], [-8.317, 2.55, 12.377], [-3.038, 5.325, 12.835], [-6.269, 2.853, 13.514], [-3.415, -2.88, 13.487], [-0.237, 0.682, 13.631], [-2.343, 2.969, 13.758], [-5.751, -2.285, 13.76], [-6.686, -0.06, 14.001], [-2.506, 7.757, 13.737], [-4.188, 1.28, 14.351], [-7.334, 5.104, 13.9], [-8.69, -1.368, 14.227], [-2.533, -0.455, 13.972], [-7.634, -3.448, 14.941], [-4.648, 5.007, 15.057], [-8.192, 2.484, 14.894], [-1.911, 1.6, 16.015], [-4.57, -1.052, 15.7], [-3.702, 6.811, 16.356], [-8.784, 0.39, 15.817], [-6.611, 3.667, 16.151], [-2.734, 9.222, 15.775], [-7.027, -1.498, 16.394], [-4.992, -3.66, 16.015], [-6.132, 1.044, 16.246], [-2.198, 4.463, 16.089], [-4.101, 2.864, 16.198], [-6.88, -5.35, 16.337], [-5.657, 5.177, 17.983], [-1.832, 8.34, 18.072], [-4.948, 0.036, 18.056], [-0.978, 3.303, 17.931], [-3.812, 6.902, 18.851], [-7.808, 3.344, 18.772], [-2.988, 1.717, 18.486], [-6.758, -1.674, 18.858], [-2.574, -0.76, 17.572], [-6.235, -4.142, 18.464], [-3.36, 4.227, 18.809], [-7.24, 0.86, 18.808], [-4.338, -2.365, 18.29], [-0.61, 0.705, 18.208], [-5.399, 2.644, 18.254], [-1.451, 5.86, 18.179], [-7.274, 2.115, 21.051], [-3.459, 5.397, 21.152], [-6.469, -2.921, 21.137], [-2.515, 0.106, 20.202], [-5.346, 3.75, 20.736], [-9.378, 0.45, 20.497], [-4.611, -1.331, 20.854], [-8.204, -4.518, 20.328], [-5.81, 6.265, 20.462], [-9.716, 2.957, 20.771], [-4.973, 1.182, 20.416], [-8.864, -2.101, 20.598], [-7.767, 4.676, 20.994], [-4.022, 8.002, 21.344], [-6.98, -0.342, 21.17], [-2.922, 2.659, 21.108]]}}], "notes_on_the_results": {"notes": ["at hole barriers under 0.25 eV the Fermi level is inside r²SCAN's own valence band, whose holes may hold the barrier up", "in all of its cells the two crystals have mixed, so the interface isn't abrupt: the barrier there is that of the mixed layer found, and not of the contact's own crystal and face, and the interface energy includes the heat of that reaction, as far as this thin cell and short search let it go", "the search could add or remove atoms at the chemical potentials given, as if from a reservoir, and the interface energy includes what that gained; had the two crystals been their only source, with pure elements left over, the same cells would give −0.70 J/m², or less if those elements reacted in turn"]}, "run_times": ["structure search with the learned potential PET-MAD, 2 runs (200 to 202 atoms): 1,285 to 1,296 s each on 16 vCPUs (AMD EPYC).", "r²SCAN relaxation in our DFT code, 2 runs (200 to 202 atoms): 559 to 664 s each on 16 vCPUs (AMD EPYC).", "r²SCAN single point in our DFT code (200 atoms): 563 s on 60 vCPUs (AMD EPYC).", "r²SCAN single point in our DFT code (202 atoms): 184 s on 60 vCPUs (AMD EPYC)."]}